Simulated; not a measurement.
{"formula": "InNbF6", "space_group": "Fm-3m", "property": "orbital make-up of the electronic states", "method": {"name": "r²SCAN, with Löwdin's projections of the states", "program": "our DFT code", "known_error": "In our tests on 61 crystals, our DFT code and VASP agreed within 0.05 eV on a centre and 1 point on a share nine times in ten, but another choice of orbitals often changes a share by 10 to 60% of itself, and typically moves a centre by 0.1 eV, or by 0.3 for an early metal's d and 0.7 for a metal's p."}, "notes": ["Our DFT code projects the states on free atoms' orbitals, made orthogonal by Löwdin's method, and our own script averages over energy, so counts and shares are approximate.", "A shell's centre is the mean energy of the middle 80% of its filled states, over all its element's atoms, and its marks are the means around their 10% and 90% points. Its count includes its share of the bonds, so a formally empty shell has one too.", "What a shell has below the lowest energy that is counted, as in the 2s bands of N, O and F, is left out, so its count can be short.", "Energies are from the valence-band top, and states are counted down to −12 eV, or −17 for In 5s. A shell may have gaps between its marks, so its centre is a mean and needn't be a level. Weight in a distant band can pull a mark far out, and the centre too.", "The shares of the highest filled and the lowest empty state are means over any states that are degenerate with them. Those within 0.3 eV can differ, since a flatter band nearby can outweigh that state.", "The rest of the states lies in shells that aren't named, such as most elements' outer s, or in no orbital, as between the atoms. Most metals' empty p shells aren't projected on, so their neighbours' counts and shares take in part of that weight.", "These states are calculated without spin–orbit coupling, which would split In 5p.", "The remaining notes are on the crystal's structure and ground state.", "The gap of a halide in r²SCAN is typically 25 to 35% too narrow, by our tests."], "values": {"filled_shells": {"In 5s": {"electrons_per_atom": 1.9, "centre_eV": -0.5, "lower_mark_eV": -4.1, "upper_mark_eV": -0.1}, "In 5p": {"electrons_per_atom": 0.3, "centre_eV": -4.78, "lower_mark_eV": -6.4, "upper_mark_eV": -3.7}, "Nb 4d": {"electrons_per_atom": 2.2, "centre_eV": -5.62, "lower_mark_eV": -6.4, "upper_mark_eV": -5.3}, "F 2p": {"electrons_per_atom": 5.5, "centre_eV": -4.15, "lower_mark_eV": -5.8, "upper_mark_eV": -3.1}}, "shares_within_0.3_eV_of_the_valence_band_top_percent": {"In 5s": 82, "F 2p": 13, "Nb 4d": 2, "the rest": 3}, "shares_within_0.3_eV_of_the_conduction_band_bottom_percent": {"Nb 4d": 69, "F 2p": 23, "In 5p": 1, "the rest": 6}, "shares_of_the_highest_filled_state_percent": {"In 5s": 81, "F 2p": 18, "the rest": 2}, "shares_of_the_lowest_empty_state_percent": {"Nb 4d": 67, "F 2p": 21, "In 5p": 6, "the rest": 6}}, "structure": {"cell": {"a": 9.357}, "sites": [["In", "4a", 0, 0, 0], ["Nb", "4b", 0.5, 0.5, 0.5], ["F", "24e", 0.2963, 0, 0]], "relaxed_in": "r²SCAN", "starting_structure": "a calculated one from the Alexandria database"}, "ground_state": {"method": "r²SCAN", "program": "our DFT code", "energy_above_hull_meV_per_atom": 32, "magnetic_order": "none"}, "notes_on_the_results": {"notes": ["The remaining notes are on the crystal's structure and ground state.", "The crystal lies 32 meV per atom above another structure of this formula, one from our own calculations in space group P2/c."]}, "run_times": {"this_property": ["Our DFT code, r²SCAN single point with density of states (8 atoms, 5×5×5 k-mesh, 10×10×10 k-mesh for the density of states): 7 s on 16 vCPUs (AMD EPYC)."]}}